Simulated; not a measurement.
{"formula": "PbTe", "space_group": "Fm-3m", "property": "point defect", "of": {"defect": "N on Te's site"}, "method": {"name": "HSE06 supercell at one k-point, with the atoms relaxed from where r²SCAN+rVV10 left them after a search in PBEsol, and corrected for its size, with r²SCAN+rVV10's changes of energy in a larger supercell of 128 atoms", "program": "VASP 6.6.1, with our DFT code for the band gap and the permittivities, our DFT code for the step to the valence-band top, and pydefect 0.10.1 for the correction", "known_error": "Only two deep acceptors' levels were checked, which were 0.06 and 0.13 eV deeper than measured; those tests had no larger supercell and no relaxation in the hybrid. Any check of this hybrid's levels against measurement, here or in the notes, used r²SCAN's step from the supercell's highest filled level to the valence-band top. None was repeated with the hybrid's own step, which is used here. That step is calculated in our DFT code, and is taken to be the same in VASP."}, "notes": ["Charges from +3 to −1 were calculated, in a supercell of 54 atoms whose images lie 13.8 Å apart. There, at one mean-value k-point, away from Γ, VASP relaxed 15 defect structures with PBEsol, and then, with r²SCAN+rVV10, the best at each charge that the defect held. A relaxation stops, often at its first step in the second functional, once it is predicted to gain under 4 meV more in the first or 8 meV in the second, and that gain is counted. One that runs out of steps may have up to 50 meV left. The size correction (after Kumagai and Oba) uses a static permittivity of over 200.", "The remaining notes are on the crystal's structure and ground state.", "The ground state's two gaps alone don't show whether spin–orbit coupling has inverted the bands.", "Without spin–orbit coupling, the gap in r²SCAN+rVV10 of a compound of Pb, Bi or Po can be far wider than the real one, as it is in PbTe and Bi₂Te₃.", "With spin–orbit coupling a gap in r²SCAN+rVV10 is usually too narrow, unless the bands are inverted, so it needn't be nearer the real one than the gap without."], "caution": "Some of these results are doubtful; see the notes after them.", "structure": {"cell": {"a": 6.492}, "sites": [["Pb", "4a", 0, 0, 0], ["Te", "4b", 0.5, 0.5, 0.5]], "relaxed_in": "r²SCAN+rVV10", "starting_structure": "a measured one from the Crystallography Open Database"}, "values": {"host_band_gap_eV": 1.15, "stable_charges": null, "transition_levels": [{"charges": "+3/+2", "above_valence_band_eV": null, "below_conduction_band_eV": null}, {"charges": "+2/-1", "above_valence_band_eV": 0.15, "below_conduction_band_eV": 1.0}]}, "ground_state": {"method": "r²SCAN+rVV10", "program": "our DFT code", "energy_above_hull_meV_per_atom": 0, "magnetic_order": "none"}, "notes_on_the_results": {"notes": ["VASP then relaxed the perfect cell and six of the defect's structures in HSE06, on the same lattice but without dispersion forces. The perfect cell's atoms hardly moved. The valence-band top is the perfect cell's highest level, moved by HSE06's own step from its k-point to the true top, and the gap of 1.1 eV is HSE06's by our DFT code. These values leave out spin–orbit coupling, which narrows the ground state's gap by 0.93 eV. The step from the perfect cell's highest filled level to the valence-band top is 0.33 eV, by two HSE06 runs in our DFT code on r²SCAN+rVV10's structures: the perfect supercell at its one k-point, and the crystal's own cell on a k-mesh. Having only one k-point shifts that level, usually downwards through the exact exchange, and counting the step from it cancels that error.", "A carrier is widely spread in the hybrid. In so small a cell its exchange with itself and the size correction then make its level too deep, so that isn't settled.", "With r²SCAN+rVV10, VASP also relaxed the states that are stable or nearly so in a larger supercell, of 128 atoms whose images lie 18.4 Å apart, and corrected them likewise. That changed their energies by +0.03 eV at +3, +0.09 eV at +2, +0.04 eV at +1, +0.24 eV at 0 and −0.09 eV at −1. HSE06 wasn't run in that cell, and its energies at those charges are given the same changes.", "As the Fermi level rises through the gap, the defect's charge seems to go from +3 to +2, then −1. (+3/+2) isn't settled, and came out 0.08 eV above the valence-band top and 1.07 eV below the conduction-band bottom. (+2/−1) lies 0.15 eV above the valence-band top and 1.00 eV below the conduction-band bottom. It takes more than one electron at once (negative U), and there the charge +1 lies 0.09 eV higher and 0 lies 0.15 eV higher by a hydrogen-like estimate.", "Counting from the valence-band top, the study from r²SCAN+rVV10's energies, in the same gap, has (0/−1) shallow, under 0.01 eV from the valence-band top by a hydrogen-like model.", "At a charge of −1, it has 6 Pb at 2.59 to 2.77 Å, where Te had 6 Pb at 3.25 Å. At a charge of +2, with one unpaired electron and 64% of the atoms' spin on one N, it has 1 Te at 2.00 Å and 2 Pb at 2.36 to 2.42 Å, where Te had 6 Pb at 3.25 Å (of which 4 Pb are now 4.41 to 5.91 Å away), and lies 2.8 Å off the site. At a charge of +3, with two unpaired electrons and 49% of the atoms' spin on one N, it has 1 Te at 1.97 Å and 2 Pb at 2.43 to 2.49 Å, where Te had 6 Pb at 3.25 Å (of which 4 Pb are now 4.44 to 6.00 Å away), and lies 2.9 Å off the site.", "The defect's own relaxation in HSE06 gained 0.04 eV at +3, 0.04 eV at +2, 0.03 eV at +1, 0.03 eV at 0 and 0.01 eV at −1. At a charge of +3 a carrier has a wide orbital, which in so small a cell gains up to 0.07 eV too much by exchange with itself, so it may be bound that much less.", "That near the valence-band top, and at so high a charge, (+3/+2) and (+2/−1) may not lie in the gap at all, given the error of the correction for the cell's size.", "These further numbers aren't settled. Another state at a charge of 0 isn't counted, since some of the charge is in a band. If it is counted, then by HSE06's own states, at +3, +2, +1, 0 and −1, (+2/0) lies 0.11 eV above the valence-band top, and (0/−1) lies 0.22 eV above the valence-band top. The energy of so spread a hole depends on the cell. At its one k-point, the perfect crystal's highest filled level lies 0.33 eV below the valence-band top, and the hole gains up to 0.07 eV by exchange with itself.", "Each charge's spin was chosen in PBEsol, at a k-point that splits degenerate levels, so a higher one may be the true one. At a charge of +2 and +3 it has moved so far that it is really an interstitial beside a vacancy. Only the nearest neighbours are listed, so longer bonds may be left out."]}, "run_times": {"this_property": ["Our DFT code, r²SCAN single point, 2 runs (2 atoms): 3 s (8×8×8 k-mesh) and 6 s (5×5×5 k-mesh) on 4 vCPUs (Intel Xeon).", "Our DFT code, r²SCAN single point with band energies, 3 runs (2 atoms): from 3 s (5×5×5 k-mesh, bands at 47 k-points) to 5 s (5×5×5 k-mesh, bands at 13 k-points) on 4 vCPUs, summing to 12 s.", "Our DFT code, HSE06 single point with band energies (2 atoms, 6×6×6 k-mesh, bands at 1 k-point): 8 s on 16 vCPUs (AMD EPYC).", "Our DFT code, r²SCAN DFPT Γ-point phonons, permittivity and Born charges with their ground state (2 atoms, 7×7×7 k-mesh, 11×11×11 k-mesh for the density and further k-points of its own for the field's response): 38 s on 4 vCPUs (AMD EPYC).", "Our DFT code, r²SCAN DFPT Γ-point phonons with their ground state (2 atoms, 11×11×11 k-mesh): 12 s on 4 vCPUs (AMD EPYC).", "pydefect, finite-size charge corrections, 24 runs: 2 to 3 s each on 4 vCPUs, summing to 50 s.", "Our DFT code, HSE06 single point of the perfect supercell for the step to the valence-band top (54 atoms, 1 k-point): 22 s on 16 vCPUs (Intel Xeon).", "Our DFT code, HSE06 single point with band edges for the step to the valence-band top (2 atoms, 392 k-points): 8 s on 16 vCPUs (Intel Xeon).", "Its runs, timed or not, include those on the perfect crystal, and the semilocal search for the defect's structures."]}}